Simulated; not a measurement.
{"material": "amorphous SiO₂/largely crystalline HfO₂ with an oxide layer of 75% Zr and 25% Na", "family": "dipole layers between amorphous silica and largely crystalline hafnia", "design": {"dopant": "Zr", "codopant": "Na", "share": 25}, "added_cations_1e14_per_cm2": {"Na": 1.81, "Zr": 5.44}, "method": "Learned potentials made this structure. NEP89 quenched the two films, and PET-MAD relaxed them, and then, with every mass set to 25 u, melted the middle of the stack at 5000 K, held it at 3200 K for 4.5 ps, cooled it to 1400 K in 9 ps and then to 100 K, and relaxed it. r²SCAN at 500 eV (PAW, Γ point, dipole correction) then relaxed it for up to 12 steps, towards 0.12 eV/Å. Atoms tagged 0 stayed where the potentials put them, and those tagged 2 moved as one body. The undoped stacks' and crystalline oxides' values were calculated beforehand in the DFT code, with the same PAW files. A threshold shift is the vacuum step of a blank, which is the same stack with a layer of HfO₂, less this stack's.", "check_against_measurements": "This method missed its check: for six elements, differences between mean shifts were 0.32 V off, where 0.25 was allowed and predicting no change gives 0.44. That supports a large change's direction, and not its size. The other quantities are unchecked. No measured shift was compared for Na. No measured shift was compared for Zr.", "limits": "There is no silicon channel, gate metal or fixed charge, and the layer was put at the interface by hand. The potentials have no explicit long-range electrostatics. PET-MAD's energies favour large dipoles more than r²SCAN's do, so it probably exaggerates differences between layers. The slab's free faces can set its gap. The melt's height is fixed by an assumed volume for each oxide, which the added thickness mostly repeats.", "note": "This is one small glass. Its step scatters from glass to glass by 0.6 to 1.2 V, depending on the layer, so only the mean of many is a prediction. A state's shares are as the DFT code divides it among the atoms, and another division would give other shares.", "zero_of_the_shifts": "The blank only adds HfO₂ to HfO₂, which should shift nothing, yet its vacuum step lies 0.26 ± 0.05 V from that of the stack with no layer, for an unknown cause. So the zero of these shifts is unsure by about that much, and those from the blank were mostly more negative than the measured ones.", "threshold_shift_of_all_cells_V": {"mean": -0.462, "standard_error": 0.076, "cells": 128, "mean_from_the_stack_with_no_layer": -0.198}, "r2SCAN": {"vacuum_step_hafnia_less_silica_eV": -1.953, "slab_gap_eV": 4.144, "highest_filled_state_shares": {"O": 0.95, "Si": 0.02, "Hf": 0.01, "Zr": 0.02, "Na": 0.0}, "lowest_empty_state_shares": {"O": 0.4, "Si": 0.0, "Hf": 0.6, "Zr": 0.0, "Na": 0.0}, "threshold_shift_V": 0.808, "largest_force_left_eV_per_angstrom": 0.266, "dopants": {"Na": {"effective_coordination_number": 4.26, "oxygen_bond_angstrom": 2.383, "share_of_its_oxygens_on_Si": 0.3, "share_of_its_oxygens_on_Hf": 0.7}, "Zr": {"effective_coordination_number": 5.01, "oxygen_bond_angstrom": 2.065, "share_of_its_oxygens_on_Si": 0.55, "share_of_its_oxygens_on_Hf": 0.32}}, "Si_O_Si_bridges": 41, "oxygens_on_one_Si": 14, "O_O_bonds": 0}, "structure_from_the_learned_potentials": {"cell_angstrom": [10.5, 10.5, 29.0], "elements": "O O O O O O O O O Si O O Si Si O Si Si Si O O O O O O O Si O O O O O Si O O O O O O O O O O Si Si Si O Si O O O Si O O O Si Si O O Si Si Si O Si O Si Si O O Si O Si Si O Hf O O Hf Hf Hf O O Hf Hf O O O O Hf O O O O Hf Hf Hf Hf Hf O O O O Hf Hf O O O Hf O Hf O O O Hf Hf O O Hf O O Hf O Hf O O O Hf Hf O O O O O O Hf O O O O O O O O O O O Zr O Zr O O O O O Zr O Zr Na O O Na O O O Zr Zr", "tags": "011011101101010001010010001001110010000111001101111111010001000001001111211122121221111211221111112221122222122211212222221212211111221222121111111111111111111111111", "positions_angstrom": [[2.528, 2.356, 7.805], [1.202, 8.601, 13.214], [9.217, 0.443, 10.691], [9.384, 2.866, 5.532], [1.023, 2.549, 13.004], [10.442, 4.902, 12.293], [2.065, 0.416, 14.753], [5.701, 1.542, 8.19], [4.262, 1.702, 10.345], [1.528, 7.88, 9.978], [9.777, 0.232, 5.802], [0.692, 6.63, 10.602], [1.121, 2.605, 8.579], [8.244, 1.565, 11.311], [4.651, 5.591, 5.262], [5.046, 5.304, 8.416], [5.757, 1.38, 6.577], [9.463, 9.618, 9.82], [10.267, 6.33, 7.617], [7.593, 1.225, 12.743], [6.161, 8.542, 7.92], [0.676, 4.146, 8.422], [3.707, 9.044, 13.62], [8.3, 8.687, 6.25], [2.06, 7.514, 8.403], [2.782, 2.344, 6.186], [3.881, 4.165, 11.693], [6.246, 7.569, 5.477], [6.214, 5.723, 7.384], [8.141, 8.71, 9.952], [0.432, 9.071, 10.14], [9.861, 5.894, 11.164], [2.756, 3.814, 5.498], [6.211, 10.37, 6.103], [6.989, 1.925, 10.379], [10.495, 1.789, 7.737], [9.468, 9.701, 8.256], [2.093, 6.323, 6.093], [4.251, 1.66, 5.964], [2.7, 8.356, 11.0], [1.374, 2.237, 10.121], [5.839, 10.113, 9.984], [6.706, 8.83, 6.423], [8.045, 3.649, 6.118], [2.627, 8.121, 12.638], [2.179, 4.306, 14.549], [3.29, 5.213, 6.081], [6.254, 5.257, 11.706], [9.16, 2.856, 11.601], [4.487, 6.114, 9.748], [4.996, 4.876, 10.735], [5.545, 4.067, 9.406], [4.537, 0.503, 15.286], [8.582, 6.688, 11.795], [1.117, 7.121, 7.132], [7.484, 0.155, 13.965], [1.428, 1.684, 5.537], [7.371, 4.934, 5.29], [9.78, 4.975, 8.384], [10.134, 3.393, 12.803], [6.162, 5.963, 5.779], [6.855, 2.518, 6.142], [9.676, 9.382, 6.685], [8.59, 4.231, 7.558], [10.389, 1.69, 6.106], [6.558, 8.735, 9.575], [3.717, 4.89, 7.611], [0.492, 8.458, 6.44], [3.53, 0.145, 14.088], [9.194, 5.2, 9.855], [5.662, 1.215, 9.747], [6.957, 6.764, 11.896], [3.525, 9.052, 23.738], [3.613, 4.123, 18.138], [0.269, 2.819, 19.592], [3.368, 2.712, 19.482], [1.776, 2.651, 23.308], [1.776, 7.9, 23.305], [10.43, 4.322, 18.335], [7.028, 6.611, 23.674], [10.468, 5.725, 19.993], [3.525, 5.236, 22.207], [5.276, 7.899, 23.306], [0.977, 8.281, 19.097], [9.228, 3.422, 14.164], [8.719, 0.379, 17.876], [7.029, 5.464, 20.055], [0.029, 10.486, 22.207], [8.915, 8.392, 18.465], [0.273, 3.481, 16.517], [0.024, 3.802, 23.731], [5.274, 9.366, 21.918], [8.757, 1.545, 19.596], [5.266, 1.438, 19.552], [5.182, 6.682, 19.604], [0.028, 9.638, 18.054], [7.013, 4.113, 18.286], [6.505, 8.544, 16.442], [0.027, 6.612, 23.674], [3.527, 1.362, 23.68], [1.776, 4.116, 21.916], [5.596, 8.121, 14.752], [1.809, 1.39, 19.635], [8.778, 9.37, 21.914], [1.778, 1.389, 21.726], [8.779, 6.641, 21.72], [8.776, 2.649, 23.301], [0.027, 9.054, 23.732], [7.113, 9.48, 18.092], [7.023, 3.8, 23.727], [5.272, 1.387, 21.72], [7.027, 1.36, 23.671], [8.594, 6.809, 19.586], [1.943, 6.708, 19.592], [5.276, 6.638, 21.722], [8.803, 2.966, 18.052], [5.274, 2.65, 23.301], [8.775, 4.119, 21.913], [8.781, 1.39, 21.718], [0.025, 5.235, 22.206], [1.778, 6.638, 21.722], [7.026, 10.484, 22.205], [10.441, 0.252, 20.051], [3.526, 3.803, 23.733], [8.701, 5.478, 18.082], [7.025, 5.236, 22.206], [3.526, 10.485, 22.211], [7.099, 3.552, 16.278], [3.572, 5.353, 20.105], [4.419, 6.552, 15.262], [1.557, 0.494, 17.916], [0.297, 8.89, 16.252], [1.779, 9.364, 21.914], [8.777, 7.902, 23.302], [7.116, 0.199, 20.045], [3.526, 6.611, 23.678], [0.026, 1.361, 23.677], [5.273, 4.117, 21.911], [3.629, 7.728, 19.06], [7.026, 9.052, 23.731], [7.003, 2.717, 19.777], [3.232, 2.89, 16.529], [10.318, 1.206, 15.352], [6.586, 7.047, 13.432], [7.286, 1.183, 15.266], [8.882, 2.472, 15.953], [5.508, 0.223, 18.008], [5.384, 2.269, 15.886], [5.34, 2.842, 17.934], [5.279, 5.358, 18.062], [3.13, 6.626, 12.83], [3.544, 1.13, 12.834], [6.703, 7.961, 19.409], [0.253, 9.793, 14.567], [1.825, 5.203, 18.13], [2.829, 2.37, 11.49], [7.067, 3.715, 13.344], [3.545, 0.263, 20.098], [8.842, 9.8, 14.034], [3.469, 9.643, 17.875], [6.195, 7.649, 10.755], [6.23, 9.728, 13.72], [5.054, 3.506, 14.415], [3.808, 5.159, 14.017], [1.58, 2.541, 15.269]]}, "structure_after_r2SCAN": {"cell_angstrom": [10.5, 10.5, 29.0], "elements": "O O O O O O O O O Si O O Si Si O Si Si Si O O O O O O O Si O O O O O Si O O O O O O O O O O Si Si Si O Si O O O Si O O O Si Si O O Si Si Si O Si O Si Si O O Si O Si Si O Hf O O Hf Hf Hf O O Hf Hf O O O O Hf O O O O Hf Hf Hf Hf Hf O O O O Hf Hf O O O Hf O Hf O O O Hf Hf O O Hf O O Hf O Hf O O O Hf Hf O O O O O O Hf O O O O O O O O O O O Zr O Zr O O O O O Zr O Zr Na O O Na O O O Zr Zr", "tags": "011011101101010001010010001001110010000111001101111111010001000001001111211122121221111211221111112221122222122211212222221212211111221222121111111111111111111111111", "positions_angstrom": [[2.528, 2.356, 7.805], [1.462, 8.334, 13.163], [9.196, 0.39, 10.633], [9.384, 2.866, 5.532], [1.18, 2.567, 12.919], [10.5, 4.895, 12.251], [2.309, 0.048, 14.811], [5.701, 1.542, 8.19], [4.401, 1.522, 10.475], [1.545, 7.874, 9.951], [9.777, 0.232, 5.802], [0.652, 6.685, 10.607], [1.121, 2.605, 8.579], [8.306, 1.586, 11.234], [4.651, 5.591, 5.262], [5.046, 5.304, 8.416], [5.757, 1.38, 6.577], [9.505, 9.559, 9.812], [10.267, 6.33, 7.617], [7.626, 1.205, 12.638], [6.161, 8.542, 7.92], [0.676, 4.146, 8.422], [3.948, 9.04, 13.246], [8.3, 8.687, 6.25], [2.06, 7.514, 8.403], [2.782, 2.344, 6.186], [3.952, 4.079, 11.637], [6.246, 7.569, 5.477], [6.214, 5.723, 7.384], [8.263, 8.52, 9.908], [0.52, 9.124, 10.129], [9.85, 5.908, 11.17], [2.756, 3.814, 5.498], [6.211, 10.37, 6.103], [7.096, 2.021, 10.28], [10.495, 1.789, 7.737], [9.468, 9.701, 8.256], [2.093, 6.323, 6.093], [4.251, 1.66, 5.964], [2.813, 8.253, 10.881], [1.465, 2.256, 10.119], [6.121, 10.129, 9.98], [6.706, 8.83, 6.423], [8.045, 3.649, 6.118], [2.88, 7.978, 12.492], [2.5, 4.189, 14.615], [3.29, 5.213, 6.081], [6.36, 5.182, 11.584], [9.319, 2.802, 11.517], [4.542, 6.102, 9.763], [5.051, 4.82, 10.697], [5.52, 4.016, 9.343], [4.947, 0.006, 15.097], [8.574, 6.632, 11.906], [1.117, 7.121, 7.132], [7.803, -0.033, 13.684], [1.428, 1.684, 5.537], [7.371, 4.934, 5.29], [9.78, 4.975, 8.384], [10.263, 3.364, 12.709], [6.162, 5.963, 5.779], [6.855, 2.518, 6.142], [9.676, 9.382, 6.685], [8.59, 4.231, 7.558], [10.389, 1.69, 6.106], [6.665, 8.682, 9.564], [3.717, 4.89, 7.611], [0.492, 8.458, 6.44], [3.724, -0.024, 14.028], [9.186, 5.231, 9.854], [5.796, 1.201, 9.738], [6.935, 6.712, 11.904], [3.775, 8.16, 23.712], [3.881, 3.256, 18.102], [0.492, 1.92, 19.513], [3.644, 1.768, 19.343], [2.026, 1.759, 23.282], [2.027, 7.008, 23.279], [10.683, 3.505, 18.328], [7.278, 5.719, 23.648], [10.725, 4.885, 19.977], [3.776, 4.344, 22.181], [5.527, 7.007, 23.28], [1.401, 7.235, 18.52], [9.402, 3.344, 14.094], [8.984, -0.476, 17.913], [7.266, 4.552, 20.043], [0.28, 9.594, 22.181], [9.243, 7.595, 18.653], [0.536, 3.051, 16.407], [0.274, 2.91, 23.705], [5.525, 8.474, 21.892], [9.036, 0.698, 19.534], [5.498, 0.513, 19.479], [5.431, 5.79, 19.615], [0.293, 8.774, 17.959], [7.261, 3.277, 18.276], [7.011, 8.146, 16.243], [0.277, 5.72, 23.648], [3.778, 0.47, 23.654], [2.027, 3.223, 21.89], [5.774, 8.188, 14.748], [2.06, 0.478, 19.603], [9.029, 8.478, 21.888], [2.029, 0.497, 21.7], [9.03, 5.749, 21.694], [9.026, 1.757, 23.274], [0.277, 8.161, 23.706], [7.417, 8.666, 18.106], [7.274, 2.908, 23.701], [5.523, 0.495, 21.694], [7.278, 0.468, 23.645], [8.824, 5.94, 19.58], [2.208, 5.829, 19.558], [5.526, 5.746, 21.696], [9.049, 2.15, 17.919], [5.525, 1.758, 23.275], [9.026, 3.226, 21.887], [9.032, 0.498, 21.692], [0.276, 4.343, 22.18], [2.029, 5.745, 21.696], [7.277, 9.592, 22.179], [10.733, -0.663, 20.021], [3.777, 2.911, 23.707], [8.953, 4.651, 18.069], [7.276, 4.343, 22.179], [3.777, 9.593, 22.185], [7.331, 3.137, 16.202], [3.83, 4.43, 20.068], [4.427, 6.761, 15.345], [1.839, -0.41, 17.891], [0.156, 8.477, 16.038], [2.029, 8.472, 21.888], [9.028, 7.01, 23.276], [7.367, -0.682, 20.028], [3.776, 5.718, 23.651], [0.277, 0.469, 23.651], [5.524, 3.225, 21.885], [3.896, 6.92, 19.338], [7.277, 8.159, 23.705], [7.258, 1.815, 19.692], [3.551, 2.367, 16.291], [10.575, 0.991, 15.046], [6.417, 6.763, 13.451], [7.604, 0.829, 15.105], [9.149, 2.172, 15.747], [5.665, -0.819, 18.087], [5.667, 1.986, 15.615], [5.647, 1.959, 17.754], [5.502, 4.507, 18.026], [3.46, 6.509, 12.714], [3.613, 1.354, 13.168], [6.958, 6.995, 19.214], [0.46, 9.509, 14.447], [2.109, 4.303, 18.164], [2.949, 2.341, 11.48], [7.353, 4.355, 13.655], [3.773, -0.624, 20.096], [9.235, 9.756, 13.523], [3.616, 8.581, 17.899], [6.23, 7.661, 10.786], [6.687, 9.38, 13.419], [5.332, 3.562, 14.459], [4.061, 5.227, 14.144], [1.863, 2.31, 15.008]]}, "run_times": ["melt and quench of 2 cells with the learned potential PET-MAD, 64 runs (165 atoms): 2,110 to 6,546 s each on 4 vCPUs (AMD EPYC, Intel Xeon).", "r²SCAN relaxation, 128 runs (165 atoms): 109 to 1,124 s each on 16 vCPUs (AMD EPYC, Intel Xeon).", "HSE06 single point, 4 runs (165 atoms): 453 to 757 s each on 16 vCPUs (AMD EPYC)."]}